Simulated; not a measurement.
{"formula": "C2H9Ag2N2S3Sb", "space_group": "Pc", "property": "large polarons", "method": {"name": "r²SCAN+rVV10, by Fröhlich's model and Feynman's solution of it, from the band masses, the Born charges and the vibrations at Γ, with the response to a field in r²SCAN", "program": "dft", "known_error": "In our tests on six simple semiconductors and halides, the electrons' coupling lay within 20% of the value that follows from measurements in five (listed by Devreese, arXiv:cond-mat/0004497) and was half of it in CuCl (whose measured phonon we took from memory), and holes, edges of d or f bands and compounds of Pb, Bi or Po weren't tested."}, "notes": ["Spin–orbit coupling is left out. Where an edge is made of the levels of Sb, other than s levels, it can change that carrier's mass severalfold, and the other values change with the mass.", "Masses are in electron masses, at the polar phonons' energy from each band edge, and α is the Fröhlich coupling. The model leaves out short-range forces, which can trap a carrier whatever its α.", "Here k is in the reciprocal vectors of the cell that is given.", "The remaining notes are on the crystal's structure and ground state.", "r²SCAN+rVV10 puts Cu's and Ag's filled d levels too high, so such a compound's gap is typically 0.6 to 1.1 eV too narrow, and can close."], "structure": {"cell": {"a": 6.103, "b": 11.89, "c": 7.395, "beta": 119.11}, "sites": [["Ag", "2a", 0, 0.1046, 0], ["Ag", "2a", 0.4094, 0.115, 0.91], ["Sb", "2a", 0.5943, 0.1062, 0.4942], ["C", "2a", 0.1471, 0.4829, 0.7966], ["C", "2a", 0.9059, 0.4496, 0.1853], ["N", "2a", 0.1093, 0.3721, 0.7015], ["N", "2a", 0.9395, 0.339, 0.2863], ["H", "2a", 0.0692, 0.2913, 0.2686], ["H", "2a", 0.2054, 0.478, 0.9621], ["H", "2a", 0.275, 0.3296, 0.7595], ["H", "2a", 0.2967, 0.4729, 0.2844], ["H", "2a", 0.7518, 0.4935, 0.191], ["H", "2a", 0.7739, 0.2944, 0.2274], ["H", "2a", 0.8529, 0.4362, 0.023], ["H", "2a", 0.9948, 0.3248, 0.7364], ["H", "2a", 1.0049, 0.3509, 0.4496], ["S", "2a", 0.0155, 0.1004, 0.5368], ["S", "2a", 0.3906, 0.2323, 0.1961], ["S", "2a", 0.6533, 0.2365, 0.7694]], "relaxed_in": "r²SCAN+rVV10", "starting_structure": "a measured one from the Crystallography Open Database"}, "values": {"electron_frohlich_coupling": 2.2, "electron_polaron_binding_meV": 69, "electron_polaron_mass_m_e": 2.0, "hole_frohlich_coupling": null, "hole_polaron_binding_meV": null, "hole_polaron_mass_m_e": null, "mean_longitudinal_polar_phonon_meV": 30}, "ground_state": {"method": "r²SCAN+rVV10", "program": "dft", "energy_above_hull_meV_per_atom": 50, "magnetic_order": "none"}, "notes_on_the_results": {"notes": ["ε∞ is 4.79 and ε₀ is 7.78, and 1/ε∞ − 1/ε₀, as a mean over directions, is 0.0790. The longitudinal polar modes that screen most lie between 10 and 53 meV. One mean stands for them only roughly.", "Electrons, at a point near k = (0.52, 0, −0.19): the conductivity mass is 0.98, and α uses ⟨√m⟩² = 1.5. Summed over the polar modes, α is 2.20, and with a mean phonon of 31 meV the length √(ħ/2mω) is 9.1 Å. The polaron is bound by 69.3 meV, and its mass is 2.0. With the band's anisotropy, the coupling is taken to add to the polaron's mass as α = 3.35 would in a round band. By direction and band, the masses run from about 0.39 to 7.3 or more, so one mass stands for them only roughly.", "Holes, at a point near k = (0.3, 0.05, −0.42): the conductivity mass is 3.3, and α uses ⟨√m⟩² = 4.8. Summed over the polar modes, α is 4.00, and with a mean phonon of 30 meV the length √(ħ/2mω) is 5.2 Å. The polaron is bound by 126 meV, and its mass is 18. With the band's anisotropy, the coupling is taken to add to the polaron's mass as α = 5.66 would in a round band. By direction and band, the masses run from about 1.5 to 41 or more, so one mass stands for them only roughly. The polaron's mass is unsure, since at so strong a coupling it rises steeply with any error in α, and the carrier may trap itself. None of these numbers for the holes counts as a value, since in r²SCAN+rVV10 another valley at a point near k = (0.31, 0.5, 0.06), or a flat stretch of the band, lies within 0.05 eV of their edge, and the model leaves that out."]}, "run_times": {"this_property": ["r²SCAN+rVV10 finite-difference Γ-point phonons with their ground state (38 atoms, 40 k-points): 21 min on 16 vCPUs (Intel Xeon).", "r²SCAN DFPT permittivity and Born charges with their ground state (38 atoms, 40 k-points, further k-points of its own for the field's response): 1.8 min on 16 vCPUs (Intel Xeon).", "r²SCAN+rVV10 single point with band energies, 7 runs (38 atoms, 24 k-points): from 7 s (bands at 1 k-point) to 2.2 min (bands at 393 k-points) on 16 vCPUs, summing to 5.2 min.", "Together these used 7.4 vCPU-hours."]}}